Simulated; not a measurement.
{"title": "Pt dissolved in RhSi", "series": ["Guests in RhSi, between the sites", "Guests in RhSi, on the Rh site", "Guests in RhSi, on the Si site", "Pt in silicides, between the sites", "Pt in silicides, on a metal's site", "Pt in silicides, on a non-metal's site"], "method": "Plane-wave PAW DFT in our DFT code, in a neutral periodic cell of the ideal crystal, of fixed size, at 0 K, with no zero-point energy or spin–orbit coupling. The learned potential PET-OMat-S 1.0 proposed starting structures, and gives none of the values. r²SCAN relaxed them with quicker settings: a 2×2×2 k-mesh, a smearing of 0.2 eV, coarser grids, larger cores for a host's late metals, and plane waves that fade out around 390 eV. r²SCAN's energies are single points at those structures, on a 6×6×5 mesh (interpolated from a coarser one) with that cutoff at 570 eV and a search for lower electronic and magnetic states, and are extrapolated from a smearing of 0.1 eV to none. PBEsol, RPBE and optB86b-vdW gave single points on the coarse mesh, with spin only where r²SCAN has moments and with those structures stretched to each one's own lattice, and take r²SCAN's correction for the mesh.", "definitions": "A solution energy is that of putting one guest atom in the crystal, and is positive where that costs energy. The guest comes from face-centred cubic Pt. A removed host atom goes to a reservoir at either of two limits. Each is where the host meets that pure element (face-centred cubic Rh; diamond-cubic Si) or, if that comes first, where the other element's vacancies cost nothing. Each method has its own limits, which are named as in r²SCAN. These are outer bounds, which ignore antisites, the host's other compounds and any that the guest would form. A relaxation volume is by how much the defect would swell the crystal at a fixed shape (which the bulk modulus also assumes), from the cell's pressure. The strain energy is roughly what that swelling would take off the solution energy, and hasn't been taken off. A route's highest saddle includes the making of any vacancy, and so is its activation energy in equilibrium, along its easiest direction. Routes and sites that aren't listed aren't compared, and may be lower.", "known_errors": "These solution energies haven't been checked against measurements. Interstitials' barriers in compounds haven't been checked against measurements. In compounds, activation energies were on average 51% off the measured ones, and 9 of 10 were too high. That misses our mark for the values. In tests, a final mesh 1.6 times as dense moved 9 solution energies by 0.03 eV on average (0.9% of their size, and 0.06 eV at most). Cells of twice the size moved 15 solution energies by 0.05 eV on average (1.4% of their size, and 0.19 eV at most). VASP in our DFT code's place moved 9 solution energies by 0.01 eV on average (0.3% of their size, and 0.03 eV at most).", "doubts": ["Some of these results are doubtful; see the notes after them."], "host": {"name": "RhSi", "structure": "MnP type", "space_group": "Pnma (62)", "r²SCAN lattice constants, Å": [5.545, 3.092, 6.376], "r²SCAN bulk modulus, GPa": 218, "supercell": "96 sites, at least 11.26 Å from their images", "formation energy, eV per atom": {"r²SCAN": -0.85, "PBEsol": -0.89, "RPBE": -0.79, "optB86b-vdW": -0.78}, "r²SCAN mean Bader charges, e": {"Rh": -0.81, "Si": 0.81}, "r²SCAN chemical potentials, in eV from the pure elements'": {"Rh-rich": {"Rh": 0.0, "Si": -1.69}, "Si-rich": {"Rh": -1.69, "Si": 0.0}}}, "sites": {"on the Rh site": {"solution energy, eV": {"against pure Rh": {"r²SCAN": 0.15, "PBEsol": 0.21, "RPBE": 0.17, "optB86b-vdW": 0.16}, "Rh-rich": {"r²SCAN": 0.15, "PBEsol": 0.21, "RPBE": 0.17, "optB86b-vdW": 0.16}, "Si-rich": {"r²SCAN": -1.55, "PBEsol": -1.56, "RPBE": -1.41, "optB86b-vdW": -1.41}}, "agreement": "r²SCAN, PBEsol, RPBE and optB86b-vdW put its value against pure Rh from 0.15 to 0.21 eV, a spread of 40% of r²SCAN's value.", "in r²SCAN": {"guest's nearest atoms' distances, Å": {"Si": [2.44, 2.44, 2.45, 2.52, 2.55, 2.56], "Rh": [2.82, 2.82, 3.01, 3.01, 3.15, 3.15]}, "guest's Bader charge, e": -1.26, "guest's Bader volume, Å³": 19.4, "guest's moment, μB": 0.0, "relaxation volume, Å³": 2.2, "those distances in the perfect crystal, Å": {"Si": [2.41, 2.41, 2.42, 2.47, 2.51, 2.51], "Rh": [2.84, 2.84, 3.01, 3.01, 3.09, 3.09]}, "guest's distance from the site, Å": 0.01, "largest move of a host atom, Å": 0.06, "strain energy of the fixed cell, eV": 0.0, "atoms around the guest (x y z from it, Å)": "Si -1.03 -1.60 1.53; Si -1.03 1.60 1.53; Si -1.78 0.00 -1.69; Si 1.03 0.00 2.29; Si 1.77 -1.58 -0.94; Si 1.77 1.59 -0.94; Rh -2.75 0.00 0.60; Rh 2.76 0.00 0.59; Rh -0.01 1.55 -2.58; Rh -0.01 -1.55 -2.58; Rh 0.01 -3.15 -0.01; Rh 0.01 3.15 -0.01"}}, "on the Si site": {"solution energy, eV": {"against pure Si": {"r²SCAN": 3.05, "PBEsol": 3.17, "RPBE": 2.82, "optB86b-vdW": 2.9}, "Rh-rich": {"r²SCAN": 1.35, "PBEsol": 1.4, "RPBE": 1.23, "optB86b-vdW": 1.33}, "Si-rich": {"r²SCAN": 3.05, "PBEsol": 3.17, "RPBE": 2.82, "optB86b-vdW": 2.9}}, "agreement": "r²SCAN, PBEsol, RPBE and optB86b-vdW put its value against pure Si from 2.82 to 3.17 eV, a spread of 11% of r²SCAN's value.", "in r²SCAN": {"guest's nearest atoms' distances, Å": {"Si": [2.41, 2.41, 3.05, 3.06], "Rh": [2.62, 2.62, 2.62, 2.64, 2.75, 2.75]}, "guest's Bader charge, e": -0.88, "guest's Bader volume, Å³": 18.6, "guest's moment, μB": 0.0, "relaxation volume, Å³": 6.0, "those distances in the perfect crystal, Å": {"Rh": [2.41, 2.41, 2.42, 2.47, 2.51, 2.51], "Si": [2.66, 2.66, 3.09, 3.09]}, "guest's distance from the site, Å": 0.17, "largest move of a host atom, Å": 0.3, "strain energy of the fixed cell, eV": 0.02, "atoms around the guest (x y z from it, Å)": "Si -1.85 -1.42 -0.62; Si -1.85 1.42 -0.62; Rh 2.00 0.00 -1.69; Rh -0.92 1.72 1.76; Rh -0.92 -1.71 1.76; Rh -0.88 0.00 -2.49; Rh 1.89 -1.69 1.07; Rh 1.90 1.69 1.07; Si 0.16 -3.05 0.07; Si 0.16 3.05 0.07"}}, "added, as an interstitial": {"solution energy, eV": {"r²SCAN": 2.69, "PBEsol": 2.81, "RPBE": 2.47, "optB86b-vdW": 2.53}, "agreement": "r²SCAN, PBEsol, RPBE and optB86b-vdW put it from 2.47 to 2.81 eV, a spread of 13% of r²SCAN's value.", "in r²SCAN": {"form": "The guest is on a site of Rh, 0.08 Å from its centre. An atom of Rh (2.8 Å from the guest) lies off the sites, 2.19 Å from an atom of Si.", "guest's nearest atoms' distances, Å": {"Si": [2.41, 2.49, 2.49, 2.67, 2.67, 2.79], "Rh": [2.77, 2.86, 2.87, 2.94, 2.94]}, "guest's Bader charge, e": -0.91, "guest's Bader volume, Å³": 18.9, "guest's moment, μB": 0.0, "relaxation volume, Å³": 22.0, "atoms around the guest (x y z from it, Å)": "Si 1.78 0.00 1.63; Si -1.75 1.56 0.83; Si -1.74 -1.56 0.83; Si 1.04 1.93 -1.53; Si 1.04 -1.93 -1.53; Rh 1.05 0.00 -2.56; Si -1.20 0.00 -2.52; Rh -2.78 0.00 -0.70; Rh 2.80 0.00 -0.61; Rh 0.01 1.56 2.49; Rh 0.01 -1.57 2.49; Rh -0.04 3.27 -0.04; Rh -0.04 -3.27 -0.04", "strain energy of the fixed cell, eV": 0.25}}}, "compared": {"Rh-rich": {"lowest of these sites": {"r²SCAN": "Rh site", "PBEsol": "Rh site", "RPBE": "Rh site", "optB86b-vdW": "Rh site"}, "each route's highest saddle over the guest on its lowest site, eV": {"as an interstitial": {"r²SCAN": 3.47, "PBEsol": 3.45, "RPBE": 3.17, "optB86b-vdW": 3.33}, "by Rh vacancies": {"r²SCAN": 5.85, "PBEsol": 5.72, "RPBE": 5.26, "optB86b-vdW": 5.41}, "by Si vacancies": {"r²SCAN": 2.73, "PBEsol": 2.94, "RPBE": 2.44, "optB86b-vdW": 2.85}}, "lowest of these routes": {"r²SCAN": "by Si vacancies", "PBEsol": "by Si vacancies", "RPBE": "by Si vacancies", "optB86b-vdW": "by Si vacancies"}}, "Si-rich": {"lowest of these sites": {"r²SCAN": "Rh site", "PBEsol": "Rh site", "RPBE": "Rh site", "optB86b-vdW": "Rh site"}, "each route's highest saddle over the guest on its lowest site, eV": {"as an interstitial": {"r²SCAN": 5.16, "PBEsol": 5.22, "RPBE": 4.76, "optB86b-vdW": 4.9}, "by Rh vacancies": {"r²SCAN": 4.16, "PBEsol": 3.95, "RPBE": 3.68, "optB86b-vdW": 3.84}, "by Si vacancies": {"r²SCAN": 7.81, "PBEsol": 8.25, "RPBE": 7.18, "optB86b-vdW": 7.56}}, "lowest of these routes": {"r²SCAN": "by Rh vacancies", "PBEsol": "by Rh vacancies", "RPBE": "by Rh vacancies", "optB86b-vdW": "by Rh vacancies"}}}, "notes_on_the_results": {"doubts": ["The route by Si vacancies has doubts, which its own record lists."]}, "run_times": ["r²SCAN relaxation of the perfect supercell, in our DFT code (96 atoms): 36 s on 16 vCPUs (AMD EPYC).", "r²SCAN single points at the full cutoff, on the fine mesh with a search for lower electronic states, and on the coarse mesh, in our DFT code, 10 runs (96 to 97 atoms): 33 to 96 s each on one H100.", "single points in PBEsol, RPBE, optB86b-vdW, in our DFT code, 4 runs (96 to 97 atoms): 9 to 37 s each on one H100.", "relaxations of a reference crystal or molecule in each functional, in our DFT code, 8 runs (1 to 8 atoms): 11 to 162 s each on 8 vCPUs (AMD EPYC, AMD EPYC 9755, Intel Xeon).", "a search for single sites' forms with the learned potential PET-OMat-S 1.0, which only proposes structures, 2 runs (96 atoms): 47 to 102 s each on 4 vCPUs (AMD EPYC).", "r²SCAN relaxations of one site, in our DFT code, 2 runs (96 atoms): 55 to 62 s each on 8 vCPUs (AMD EPYC 9755).", "a search for forms and paths with the learned potential PET-OMat-S 1.0, which only proposes structures, 2 runs (97 atoms): 1,334 to 1,429 s each on 8 vCPUs (AMD EPYC).", "a stretch of the search for the lowest path, which is many r²SCAN relaxations and elastic bands, in our DFT code (97 atoms): 316 s on one H100."]}